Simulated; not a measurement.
{"formula": "Na3SbO4", "space_group": "P2/c", "property": "Mössbauer parameters", "of": {"nucleus": "121Sb"}, "method": {"name": "r²SCAN", "program": "dft", "known_error": "In our tests its isomer shifts missed 16 measured ones by 0.5 mm/s on average, and its quadrupole couplings missed 83 measured ones of various elements, three of them Sb's, by 10% in the median."}, "notes": ["The parameters are for atoms at rest. Velocities are for the γ ray of 37.13 keV. The coupling is eQVzz, for the ground level's tabulated quadrupole moment Q of −543 mb (Stone, IAEA, INDC(NDS)-0833, 2021).", "The isomer shift is against InSb, from the density at the nucleus by a straight line that is fitted to the measured shifts of 16 sites. In our tests that line put InSb itself at +0.47 mm/s, and not at zero. How well it ranks similar crystals hasn't been tested.", "Spin–orbit coupling is left out, which can move the gradients at and beside Sb. In our tests it moved some heavy elements' by next to nothing, and Bi's in Bi₂Se₃ by over half.", "The remaining notes are on the crystal's structure and ground state.", "The gap in r²SCAN is typically 20 to 30% too narrow, by our tests."], "values": {"sites": {"Sb": {"isomer_shift_mm_per_s": 7.37, "quadrupole_coupling_mm_per_s": -3.82, "Vzz_1e21_V_per_m2": 8.72, "asymmetry": 0.5, "Vzz_axis": "towards a neighbouring O"}}}, "structure": {"cell": {"a": 5.772, "b": 6.566, "c": 5.427, "beta": 109.46}, "sites": [["Na", "2e", 0, 0.1018, 0.25], ["Na", "2e", 0, 0.6249, 0.25], ["Na", "2f", 0.5, 0.8851, 0.25], ["Sb", "2f", 0.5, 0.3684, 0.25], ["O", "4g", 0.2723, 0.1667, 0.0409], ["O", "4g", 0.3036, 0.4032, 0.5009]], "relaxed_in": "r²SCAN", "starting_structure": "a measured one from the Crystallography Open Database"}, "ground_state": {"method": "r²SCAN", "program": "dft", "energy_above_hull_meV_per_atom": 0, "magnetic_order": "none"}, "notes_on_the_results": {"notes": ["By Löwdin's projections, Sb's valence shell holds 1.03 s and 1.86 p electrons, of which the p orbital along the axis of Vzz holds 0.62 electrons, and the two across it 0.62 each on average. These counts move charge from anions to cations, so they compare only between sites with like neighbours, and to about 0.03 electron. In our tests an imbalance of under 0.2 electron followed the gradient poorly. In a few test crystals an s electron was worth about −19 mm/s of shift, and a p electron +1."]}, "run_times": {"this_property": ["r²SCAN single point with electric field gradients (16 atoms, 192 k-points): 5 s on 16 vCPUs (AMD EPYC).", "r²SCAN single point (16 atoms, 192 k-points): 7 s on 16 vCPUs (AMD EPYC).", "Together these used 3.2 vCPU-minutes."]}}